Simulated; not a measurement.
{"material": "amorphous SiO₂/largely crystalline HfO₂ with an oxide layer of 75% Ti and 25% W", "family": "dipole layers between amorphous silica and largely crystalline hafnia", "design": {"dopant": "W", "codopant": "Ti", "share": 75}, "added_cations_1e14_per_cm2": {"Ti": 5.44, "W": 1.81}, "method": "Learned potentials made this structure. NEP89 quenched the two films, and PET-MAD relaxed them, and then, with every mass set to 25 u, melted the middle of the stack at 5000 K, held it at 3200 K for 4.5 ps, cooled it to 1400 K in 9 ps and then to 100 K, and relaxed it. r²SCAN at 500 eV (PAW, Γ point, dipole correction) then relaxed it for up to 12 steps, towards 0.12 eV/Å. Atoms tagged 0 stayed where the potentials put them, and those tagged 2 moved as one body. The undoped stacks' and crystalline oxides' values were calculated beforehand in the DFT code, with the same PAW files. A threshold shift is the vacuum step of a blank, which is the same stack with a layer of HfO₂, less this stack's.", "check_against_measurements": "This method missed its check: for six elements, differences between mean shifts were 0.32 V off, where 0.25 was allowed and predicting no change gives 0.44. That supports a large change's direction, and not its size. The other quantities are unchecked. Measured with Ti alone, in other stacks: about +0.25 V for 1 nm of its oxide (Maeng et al., Applied Physics Letters 96, 082905, 2010). No measured shift was compared for W.", "limits": "There is no silicon channel, gate metal or fixed charge, and the layer was put at the interface by hand. The potentials have no explicit long-range electrostatics. PET-MAD's energies favour large dipoles more than r²SCAN's do, so it probably exaggerates differences between layers. The slab's free faces can set its gap. The melt's height is fixed by an assumed volume for each oxide, which the added thickness mostly repeats.", "note": "This is one small glass. Its step scatters from glass to glass by 0.6 to 1.2 V, depending on the layer, so only the mean of many is a prediction. A state's shares are as the DFT code divides it among the atoms, and another division would give other shares.", "zero_of_the_shifts": "The blank only adds HfO₂ to HfO₂, which should shift nothing, yet its vacuum step lies 0.26 ± 0.05 V from that of the stack with no layer, for an unknown cause. So the zero of these shifts is unsure by about that much, and those from the blank were mostly more negative than the measured ones. This layer's mean shift is negative from the blank and positive from the stack with no layer, so the calculation doesn't show which way it moves a threshold.", "threshold_shift_of_all_cells_V": {"mean": -0.244, "standard_error": 0.078, "cells": 125, "mean_from_the_stack_with_no_layer": 0.011}, "r2SCAN": {"vacuum_step_hafnia_less_silica_eV": -1.788, "slab_gap_eV": 3.289, "highest_filled_state_shares": {"O": 0.96, "Si": 0.0, "Hf": 0.04, "Ti": 0.0, "W": 0.0}, "lowest_empty_state_shares": {"O": 0.24, "Si": 0.0, "Hf": 0.02, "Ti": 0.6, "W": 0.14}, "threshold_shift_V": 0.762, "largest_force_left_eV_per_angstrom": 0.062, "dopants": {"Ti": {"effective_coordination_number": 4.24, "oxygen_bond_angstrom": 1.856, "share_of_its_oxygens_on_Si": 0.25, "share_of_its_oxygens_on_Hf": 0.54}, "W": {"effective_coordination_number": 4.84, "oxygen_bond_angstrom": 1.855, "share_of_its_oxygens_on_Si": 0.3, "share_of_its_oxygens_on_Hf": 0.3}}, "Si_O_Si_bridges": 44, "oxygens_on_one_Si": 8, "O_O_bonds": 0}, "structure_from_the_learned_potentials": {"cell_angstrom": [10.5, 10.5, 29.0], "elements": "O Si O Si O O O O O O Si O Si O O O O Si O Si O O O Si O O Si O O O O Si Si Si O O Si O Si O O O O O O O Si Si Si O Si O Si Si O Si O O O O Si O Si Si O O O O O O Si O O Hf O O O O O O O Hf O O Hf O O Hf Hf Hf Hf O O O O O Hf O O O O O Hf O Hf Hf Hf O Hf O Hf Hf O O O Hf O Hf Hf O O O O Hf O O O O O O Hf O O Hf O O Hf O O Hf Hf O O O Ti O O O O O Ti Ti O Ti O Ti O O O W W O O Ti O O O O O O", "tags": "10001100010110110101101110011001111100011100111000100111100001000000010011211212221112221112221121211221212112211211211221221222211222112112221111111111111111111111111111", "positions_angstrom": [[1.193, 3.631, 9.666], [8.499, 0.38, 6.24], [6.005, 5.307, 7.832], [9.253, 5.872, 6.775], [8.153, 1.932, 11.367], [7.007, 3.611, 9.66], [2.183, 1.842, 8.02], [8.112, 10.235, 7.683], [0.698, 2.908, 6.1], [6.285, 9.147, 9.405], [9.8, 2.844, 6.947], [9.356, 5.52, 10.249], [1.023, 2.076, 9.154], [5.594, 0.103, 7.213], [2.858, 3.615, 11.605], [9.939, 0.061, 12.082], [1.512, 9.627, 7.689], [6.948, 8.749, 10.841], [10.091, 1.973, 8.284], [9.301, 7.017, 9.622], [4.508, 4.209, 9.736], [7.318, 10.379, 5.228], [6.641, 1.114, 9.396], [4.449, 3.704, 11.301], [7.438, 10.018, 11.713], [7.854, 5.862, 5.942], [1.434, 7.113, 5.925], [1.532, 8.98, 11.695], [2.792, 8.215, 9.639], [1.994, 0.681, 5.66], [9.397, 4.352, 7.313], [1.606, 7.715, 10.638], [1.019, 0.063, 11.745], [1.608, 4.465, 11.016], [7.139, 4.076, 14.855], [5.98, 7.99, 11.884], [5.011, 2.874, 6.025], [5.503, 6.865, 5.724], [4.252, 7.87, 5.732], [8.168, 7.806, 10.411], [1.885, 6.115, 10.964], [1.181, 0.976, 10.368], [9.069, 6.907, 8.038], [4.816, 9.271, 5.016], [0.187, 7.786, 9.881], [4.968, 4.675, 12.473], [6.832, 2.235, 10.511], [2.5, 8.381, 8.081], [2.096, 2.129, 6.416], [8.59, 2.023, 6.217], [5.957, 7.778, 13.502], [5.71, 4.23, 5.444], [5.738, 3.947, 8.708], [9.46, 5.121, 11.801], [8.276, 4.279, 12.53], [8.452, 0.63, 12.286], [0.346, 4.311, 12.014], [1.685, 7.072, 7.545], [0.053, 6.23, 5.807], [9.991, 10.393, 5.934], [1.025, 9.971, 6.159], [7.328, 8.183, 17.383], [6.66, 10.376, 8.395], [6.28, 5.552, 6.231], [3.852, 8.416, 7.199], [5.303, 1.534, 5.143], [3.381, 3.003, 5.991], [5.571, 2.79, 7.569], [1.128, 8.597, 5.33], [1.766, 0.707, 13.045], [5.718, 0.02, 5.59], [2.946, 6.941, 5.24], [4.124, 0.168, 15.014], [6.044, 1.372, 19.846], [6.386, 9.222, 22.164], [6.562, 6.26, 13.769], [4.148, 8.137, 16.684], [6.384, 3.976, 22.165], [9.899, 4.718, 14.889], [8.137, 3.65, 23.976], [8.136, 8.901, 23.977], [4.634, 5.09, 22.459], [1.804, 9.631, 15.702], [1.105, 0.264, 20.411], [9.925, 1.221, 19.839], [9.885, 9.224, 22.16], [1.143, 1.207, 23.924], [8.135, 10.339, 22.45], [0.583, 2.62, 17.156], [2.864, 0.981, 19.702], [8.262, 4.086, 18.304], [9.888, 1.249, 21.969], [4.637, 1.207, 23.923], [2.882, 3.977, 22.166], [6.482, 5.352, 18.028], [0.089, 0.599, 18.029], [4.636, 10.338, 22.451], [4.538, 10.332, 20.272], [1.133, 3.648, 23.984], [4.624, 5.658, 15.415], [0.937, 4.481, 16.927], [6.385, 6.5, 21.974], [2.885, 7.754, 23.555], [8.224, 5.291, 20.215], [2.885, 2.501, 23.551], [4.765, 6.167, 17.284], [9.886, 2.503, 23.552], [2.641, 9.735, 18.498], [10.248, 6.552, 19.607], [1.131, 8.901, 23.978], [1.135, 5.088, 22.458], [4.617, 9.317, 18.336], [9.818, 8.665, 19.128], [2.888, 1.254, 21.963], [6.962, 8.673, 14.438], [2.989, 4.223, 19.689], [4.631, 3.648, 23.979], [6.385, 6.251, 19.917], [0.172, 6.216, 16.302], [9.888, 3.973, 22.165], [8.128, 1.211, 23.921], [1.201, 5.231, 20.256], [1.141, 6.46, 23.927], [1.134, 10.34, 22.45], [6.4, 10.284, 18.547], [2.89, 6.504, 21.971], [2.884, 9.228, 22.169], [9.885, 6.499, 21.974], [8.137, 6.459, 23.929], [1.95, 2.584, 18.887], [0.775, 9.16, 17.681], [6.384, 1.25, 21.965], [4.636, 8.897, 23.977], [6.386, 7.751, 23.556], [3.438, 5.002, 17.996], [8.889, 2.88, 16.757], [9.886, 7.756, 23.553], [4.293, 2.493, 20.025], [4.713, 5.154, 20.388], [6.383, 2.502, 23.549], [8.137, 5.089, 22.456], [4.636, 6.457, 23.933], [8.202, 1.057, 13.828], [9.87, 3.035, 19.085], [8.171, 8.552, 15.863], [6.368, 1.53, 16.022], [4.381, 7.969, 13.9], [9.39, 5.819, 17.982], [7.482, 7.97, 20.068], [4.543, 3.033, 14.886], [8.341, 1.432, 15.601], [7.958, 9.139, 18.915], [0.006, 1.46, 15.378], [5.427, 4.613, 14.228], [9.329, 6.397, 12.83], [3.08, 8.237, 15.167], [8.568, 6.673, 15.459], [7.075, 2.808, 19.167], [5.417, 2.375, 11.351], [4.57, 1.556, 15.967], [8.375, 5.312, 14.183], [4.336, 1.069, 17.78], [5.015, 7.482, 18.978], [1.608, 0.8, 14.883], [8.422, 10.371, 16.386], [1.069, 7.156, 18.137], [2.41, 1.949, 16.093], [10.066, 8.343, 16.29], [8.181, 0.258, 20.201], [1.892, 6.948, 15.351]]}, "structure_after_r2SCAN": {"cell_angstrom": [10.5, 10.5, 29.0], "elements": "O Si O Si O O O O O O Si O Si O O O O Si O Si O O O Si O O Si O O O O Si Si Si O O Si O Si O O O O O O O Si Si Si O Si O Si Si O Si O O O O Si O Si Si O O O O O O Si O O Hf O O O O O O O Hf O O Hf O O Hf Hf Hf Hf O O O O O Hf O O O O O Hf O Hf Hf Hf O Hf O Hf Hf O O O Hf O Hf Hf O O O O Hf O O O O O O Hf O O Hf O O Hf O O Hf Hf O O O Ti O O O O O Ti Ti O Ti O Ti O O O W W O O Ti O O O O O O", "tags": "10001100010110110101101110011001111100011100111000100111100001000000010011211212221112221112221121211221212112211211211221221222211222112112221111111111111111111111111111", "positions_angstrom": [[1.178, 3.612, 9.663], [8.499, 0.38, 6.24], [6.005, 5.307, 7.832], [9.253, 5.872, 6.775], [8.17, 1.896, 11.33], [7.006, 3.603, 9.658], [2.183, 1.842, 8.02], [8.112, 10.235, 7.683], [0.698, 2.908, 6.1], [6.283, 9.122, 9.371], [9.8, 2.844, 6.947], [9.36, 5.49, 10.228], [1.019, 2.061, 9.147], [5.594, 0.103, 7.213], [2.844, 3.568, 11.585], [9.928, 0.005, 12.066], [1.512, 9.627, 7.689], [6.928, 8.71, 10.806], [10.091, 1.973, 8.284], [9.298, 6.993, 9.62], [4.5, 4.194, 9.726], [7.318, 10.379, 5.228], [6.611, 1.103, 9.404], [4.431, 3.682, 11.28], [7.424, 9.981, 11.666], [7.854, 5.862, 5.942], [1.434, 7.113, 5.925], [1.525, 8.948, 11.691], [2.786, 8.2, 9.638], [1.994, 0.681, 5.66], [9.397, 4.352, 7.313], [1.608, 7.685, 10.634], [1.005, 0.027, 11.717], [1.6, 4.439, 11.011], [7.054, 4.004, 14.782], [5.945, 7.96, 11.842], [5.011, 2.874, 6.025], [5.503, 6.865, 5.724], [4.252, 7.87, 5.732], [8.156, 7.766, 10.409], [1.893, 6.087, 10.966], [1.163, 0.945, 10.35], [9.069, 6.907, 8.038], [4.816, 9.271, 5.016], [0.186, 7.755, 9.889], [4.919, 4.685, 12.437], [6.833, 2.226, 10.506], [2.5, 8.381, 8.081], [2.096, 2.129, 6.416], [8.59, 2.023, 6.217], [5.893, 7.721, 13.451], [5.71, 4.23, 5.444], [5.738, 3.947, 8.708], [9.45, 5.086, 11.777], [8.241, 4.237, 12.462], [8.44, 0.582, 12.238], [0.342, 4.293, 12.016], [1.685, 7.072, 7.545], [0.053, 6.23, 5.807], [9.991, 10.393, 5.934], [1.025, 9.971, 6.159], [7.274, 8.072, 17.325], [6.66, 10.376, 8.395], [6.28, 5.552, 6.231], [3.852, 8.416, 7.199], [5.303, 1.534, 5.143], [3.381, 3.003, 5.991], [5.571, 2.79, 7.569], [1.128, 8.597, 5.33], [1.752, 0.671, 13.016], [5.718, 0.02, 5.59], [2.946, 6.941, 5.24], [4.095, 0.129, 14.928], [5.948, 1.27, 19.778], [6.275, 9.14, 22.103], [6.505, 6.21, 13.724], [4.034, 8.049, 16.635], [6.272, 3.893, 22.104], [9.809, 4.621, 14.836], [8.025, 3.567, 23.915], [8.025, 8.818, 23.916], [4.523, 5.007, 22.398], [1.764, 9.544, 15.66], [0.99, 0.186, 20.355], [9.81, 1.145, 19.781], [9.773, 9.141, 22.1], [1.031, 1.124, 23.863], [8.023, 10.256, 22.39], [0.506, 2.532, 17.112], [2.758, 0.887, 19.652], [8.161, 3.996, 18.231], [9.777, 1.166, 21.909], [4.525, 1.124, 23.862], [2.771, 3.894, 22.105], [6.383, 5.251, 17.969], [-0.019, 0.504, 17.987], [4.525, 10.254, 22.391], [4.436, 10.242, 20.212], [1.022, 3.564, 23.923], [4.552, 5.624, 15.363], [0.849, 4.388, 16.872], [6.274, 6.417, 21.913], [2.773, 7.67, 23.494], [8.121, 5.189, 20.151], [2.773, 2.418, 23.49], [4.669, 6.085, 17.24], [9.774, 2.42, 23.491], [2.542, 9.658, 18.45], [10.157, 6.457, 19.548], [1.019, 8.818, 23.917], [1.024, 5.005, 22.397], [4.513, 9.225, 18.278], [9.721, 8.563, 19.07], [2.776, 1.171, 21.902], [6.882, 8.62, 14.398], [2.901, 4.127, 19.63], [4.52, 3.565, 23.918], [6.29, 6.161, 19.86], [0.087, 6.121, 16.248], [9.777, 3.89, 22.104], [8.017, 1.128, 23.86], [1.105, 5.13, 20.197], [1.03, 6.377, 23.866], [1.022, 10.257, 22.389], [6.303, 10.164, 18.493], [2.778, 6.42, 21.91], [2.772, 9.145, 22.108], [9.773, 6.416, 21.913], [8.026, 6.376, 23.868], [1.85, 2.491, 18.831], [0.691, 9.079, 17.622], [6.272, 1.167, 21.904], [4.525, 8.814, 23.916], [6.275, 7.668, 23.495], [3.357, 4.894, 17.934], [8.812, 2.791, 16.697], [9.774, 7.673, 23.492], [4.197, 2.396, 19.966], [4.607, 5.077, 20.329], [6.272, 2.419, 23.488], [8.026, 5.006, 22.395], [4.524, 6.374, 23.872], [8.152, 0.988, 13.777], [9.778, 2.954, 19.018], [8.106, 8.473, 15.801], [6.304, 1.487, 15.975], [4.315, 7.904, 13.842], [9.311, 5.719, 17.921], [7.397, 7.867, 20.023], [4.449, 2.998, 14.865], [8.257, 1.351, 15.552], [7.869, 9.034, 18.862], [-0.069, 1.336, 15.337], [5.338, 4.553, 14.194], [9.292, 6.35, 12.813], [2.988, 8.132, 15.1], [8.504, 6.594, 15.41], [6.995, 2.693, 19.096], [5.431, 2.381, 11.365], [4.504, 1.495, 15.914], [8.299, 5.243, 14.123], [4.262, 0.969, 17.715], [4.936, 7.393, 18.916], [1.538, 0.723, 14.848], [8.338, 10.293, 16.345], [0.981, 7.08, 18.089], [2.34, 1.86, 16.057], [10.004, 8.273, 16.218], [8.075, 0.163, 20.15], [1.803, 6.847, 15.281]]}, "run_times": ["melt and quench of 2 cells with the learned potential PET-MAD, 64 runs (170 atoms): 3,708 to 6,446 s each on 4 vCPUs (AMD EPYC).", "r²SCAN relaxation, 128 runs (170 atoms): 111 to 1,023 s each on 16 vCPUs (AMD EPYC, Intel Xeon).", "HSE06 single point, 4 runs (170 atoms): 633 to 946 s each on 16 vCPUs (AMD EPYC, Intel Xeon)."]}